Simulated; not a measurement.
{"formula": "C10H12CdN4O4", "space_group": "P-1", "property": "point defect", "of": {"defect": "H vacancy", "site": ["H", "2i", 0.3183, 0.5534, 0.2013]}, "method": {"name": "HSE06 supercell at one k-point, with the atoms held where r²SCAN+rVV10 left them after a search in PBEsol, and corrected for its size", "program": "VASP 6.6.1, with our DFT code for the band gap and the permittivities, and pydefect 0.10.1 for the correction"}, "notes": ["The remaining notes are on the crystal's structure and ground state.", "The gap in r²SCAN+rVV10 is typically 20 to 30% too narrow, by our tests."], "caution": "Some of these results are doubtful; see the notes after them.", "values": {"host_band_gap_eV": 4.93, "stable_charges": [1, 0, -1], "transition_levels": [{"charges": "+1/0", "above_valence_band_eV": 2.73, "below_conduction_band_eV": 2.2}, {"charges": "0/-1", "above_valence_band_eV": 2.82, "below_conduction_band_eV": 2.11}]}, "structure": {"cell": {"a": 5.011, "b": 6.731, "c": 10.36, "alpha": 74.21, "beta": 84.81, "gamma": 68.72}, "sites": [["Cd", "1a", 0, 0, 0], ["C", "2i", 0.0427, 0.0159, 0.4304], ["C", "2i", 0.0324, 0.0615, 0.669], ["C", "2i", 0.2157, 0.133, 0.3636], ["C", "2i", 0.3647, 0.319, 0.9058], ["C", "2i", 0.456, 0.4723, 0.7907], ["O", "2i", 0.133, 0.2934, 0.8931], ["O", "2i", 0.4786, 0.7725, 0.9891], ["N", "2i", 0.0842, 0.0047, 0.2141], ["N", "2i", 0.2334, 0.1225, 0.2355], ["H", "2i", 0.1632, 0.1607, 0.6626], ["H", "2i", 0.3289, 0.6403, 0.7959], ["H", "2i", 0.3246, 0.2211, 0.3983], ["H", "2i", 0.3483, 0.1813, 0.1542], ["H", "2i", 0.3183, 0.5534, 0.2013], ["H", "2i", 0.5922, 0.5469, 0.3049]], "relaxed_in": "r²SCAN+rVV10", "starting_structure": "a measured one from the Crystallography Open Database"}, "ground_state": {"method": "r²SCAN+rVV10", "program": "our DFT code", "energy_above_hull_meV_per_atom": 179, "magnetic_order": "none"}, "notes_on_the_results": {"notes": ["Charges from +3 to −1 were calculated, in a supercell of 93 atoms whose images lie 9.7 Å apart. There, at one mean-value k-point, away from Γ, VASP relaxed 13 defect structures with PBEsol, and then, with r²SCAN+rVV10, the best at each charge that the defect held. A relaxation stops, often at its first step in the second functional, once it is predicted to gain under 4 meV more in the first or 8 meV in the second, and that gain is counted. One that runs out of steps may have up to 50 meV left. The size correction (after Kumagai and Oba) uses a static permittivity of 3.1 to 4.7 by axis. Of two sites it is on the one that is lowest at a charge of +1, by 1.90 eV in PBEsol. Its other charges were started only there, and on another site its levels may differ. Of the six sites that H has, only three were calculated.", "VASP then ran HSE06 on three of the defect's structures and on the perfect cell, with the atoms held. Those are the states that were stable in r²SCAN or might become so, and the hybrid hasn't tested any other charge. The valence-band top is the perfect cell's highest level, moved by r²SCAN's step from its k-point to the true top, and the gap of 4.9 eV is HSE06's by our DFT code.", "As the Fermi level rises through the gap, the defect's charge goes from +1 to 0, then −1. (+1/0) lies 2.73 eV above the valence-band top and 2.20 eV below the conduction-band bottom. (0/−1) lies 2.82 eV above the valence-band top and 2.11 eV below the conduction-band bottom.", "Counting from the valence-band top, the study from r²SCAN+rVV10's energies, in the same gap, has (+1/0) at 2.36 eV; (0/−1) at 2.81 eV.", "At a charge of +1, one H atom nearby moves 2.5 Å, to lie between two empty sites, and then has 1 C at 1.08 Å, while 2 other H atoms move 1.5 to 1.6 Å, and 4 atoms have between them formed 1 H–O bond of 1.05 Å and 1 C–N bond of 1.46 Å. At a charge of 0, with one unpaired electron and 68% of the atoms' spin on one C, one H atom nearby moves 1.7 Å, into the empty site (so that the vacancy is then on that atom's site), and then has 1 C at 1.08 Å, while one other H atom moves 0.8 Å. At a charge of −1, one H atom nearby moves 1.6 Å, into the empty site (so that the vacancy is then on that atom's site), and then has 1 C at 1.08 Å, and one H and one O have formed a bond of 1.04 Å.", "At a charge of −1 at least one starting structure didn't settle, or rearranged the whole cell, and is left out. It didn't settle on every site, so a lower one may have been missed.", "At a charge of 0 and −1 the vacancy has moved from the site that is named to a neighbouring one, which may be of another kind. Only the nearest neighbours are listed, so longer bonds may be left out.", "The charge 0 is stable by only 0.04 eV, which is within this method's error, so it may not be stable at all. HSE06 often makes so wide a gap too narrow, by a few tenths of an eV or, in the widest, by over 2 eV, so levels may lie further from one edge or both than is given, and one just inside the true gap may be missed.", "The remaining notes are on the crystal's structure and ground state.", "Its volume ends 7% smaller and its cell's b ends 7% shorter than in the measured structure from which it began. The calculation leaves out thermal and zero-point expansion."], "on_the_method": {"known_error": "This sort of defect wasn't checked systematically, but donors' levels deeper than 0.1 eV were 0.3 eV from measured ones on average, and anion vacancies' 0.5 eV."}}, "run_times": {"this_property": ["Our DFT code, r²SCAN single point (31 atoms, 30 k-points): 12 s on 4 vCPUs (AMD EPYC).", "Our DFT code, r²SCAN single point (31 atoms, 144 k-points): 13 s on 16 vCPUs (AMD EPYC).", "Our DFT code, r²SCAN single point with band energies, 2 runs (31 atoms, 30 k-points): 7 s (bands at 29 k-points) and 16 s (bands at 129 k-points) on 16 vCPUs (AMD EPYC).", "Our DFT code, HSE06 single point with band energies (31 atoms, 24 k-points, bands at 1 k-point): 2.2 min on 16 vCPUs (Intel Xeon).", "Our DFT code, r²SCAN single point with band energies (31 atoms, 72 k-points, bands at 4 k-points): 10 s on 16 vCPUs (Intel Xeon).", "Our DFT code, r²SCAN DFPT Γ-point phonons, permittivity and Born charges with their ground state (31 atoms, 30 k-points, further k-points of its own for the field's response): 81 s on 16 vCPUs (Intel Xeon).", "pydefect, finite-size charge corrections, 15 runs: 2 to 3 s each on 4 vCPUs, summing to 32 s.", "Its runs, timed or not, include those on the perfect crystal, and the semilocal search for the defect's structures."]}}